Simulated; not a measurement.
{"formula": "Ga3Al13", "space_group": "Amm2", "property": "Bader charges", "method": {"name": "r²SCAN, with Bader's analysis of the density", "program": "our DFT code", "known_error": "In our tests on over 100 crystals, our DFT code's and VASP's mean charges of an element differed by 0.01 e in the median, and by about 0.3 e at most, in perchlorates, where our DFT code's match a calculation with all the electrons."}, "notes": ["Sites are numbered by element in the order of the structure's list, and are given only where an element's atoms differ by 0.05 e or more.", "A Bader charge is not an oxidation state: in a salt it's usually smaller, and in an alloy it also counts how the atoms share the space.", "Our own script averages the atoms' charges, and gives any maximum of the density on a bond between two like atoms of a non-metal or metalloid to those atoms.", "Electrons between the atoms, as in an electride, count as an atom's unless the density has a maximum there."], "structure": {"cell": {"a": 7.95, "b": 8.043, "c": 8.053}, "sites": [["Ga", "2a", 0, 0, 0], ["Ga", "4c", 0.2537, 0, 0.2582], ["Al", "2a", 0, 0, 0.5067], ["Al", "2b", 0.5, 0, 0.0047], ["Al", "2b", 0.5, 0, 0.5076], ["Al", "4c", 0.2502, 0, 0.7547], ["Al", "4d", 0, 0.2482, 0.2542], ["Al", "4e", 0.5, 0.2479, 0.7559], ["Al", "8f", 0.2507, 0.2502, 0.506]], "relaxed_in": "r²SCAN", "starting_structure": "a calculated one from the Alexandria database"}, "values": {"mean_charges_e": {"Ga": -0.77, "Al": 0.18}, "charges_of_unlike_sites_e": {"Ga1": -0.73, "Ga2": -0.79, "Al1": 0.16, "Al2": 0.17, "Al3": 0.14, "Al4": 0.1, "Al5": 0.25, "Al6": 0.17, "Al7": 0.2}, "mean_basin_volumes_Å3": {"Ga": 19.6, "Al": 15.3}}, "ground_state": {"method": "r²SCAN", "program": "our DFT code", "energy_above_hull_meV_per_atom": 40, "magnetic_order": "none"}, "run_times": {"this_property": ["Our DFT code, r²SCAN single point with Bader charges (16 atoms, 392 k-points): 17 s on 16 vCPUs (AMD EPYC)."]}}